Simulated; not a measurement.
{"material": "Ccce AuSn₄(001) on P6/mmm BaAg₅(0001)", "family": "joints between two conductors", "design": {"substrate": "BaAg5", "film": "AuSn4", "fit": 1}, "method": "One abrupt interface between two stoichiometric slabs in vacuum, at 0 K, with the film strained to the substrate. Each crystal was relaxed beforehand in r²SCAN+rVV10 in VASP. The learned potential PET-MAD ranked its faces and endings, and with D3 chose the arrangement, and but for a ferromagnet set the film's thinning and inner displacements and each slab's far face, which DFT holds as they are. r²SCAN+rVV10 in our DFT code (PAW, 480 eV, dipole correction) relaxed up to 6 Å on each side of the interface, and the same atoms of each slab alone, for up to three pairs of endings. The values are those of the pair with the highest work of separation less what its two cuts cost in the potential.", "check_against_measurements": {"summary": "The works were compared with published values for 30 pairs. The 6 pairs of solid elements, whose values rest on estimated surface energies, were 0.27 J/m² off (root mean square), but the 24 of a metal on a carbide, nitride or boride, mostly measured as liquid drops and then raised by 28% (the median by which the solid metals' calculated surface energies exceed their liquids' measured surface tensions), were 1.3 J/m² too high on average, and their differences hardly beat predicting none (1.15 against 1.26 J/m²). The work functions of 41 faces, nearly all of elements, were 0.31 eV off, and 0.11 eV too low on average. Works between other compounds, and the distance, are unchecked. About a fifth of the library was added after this comparison: most of its magnets, ordered alloys and semimetals, every crystal of over 24 atoms, and those with Pr, Nd or a noble gas.", "properties": {"work of separation": {"bar": "missed, with an error in a change of 1.18 J/m², against a bar of 0.45 and 1.44 for predicting no change", "least_change_taken_as_resolved": "1.45 J/m²"}, "contact potential": {"bar": "missed, with an error in a change of 0.41 eV, against a bar of 0.30 and 0.82 for predicting no change", "least_change_taken_as_resolved": "0.45 eV"}}}, "known_limit": "Where a line on other endings gives only their values, their warnings weren't printed. Such an ending may have a field, charge in its bands, next to no gap or rearranged atoms, as about half of those in a test of junctions did.", "warnings": ["Nothing tests whether the two crystals would react, or whether this interface could be grown. Other faces, endings or oxygen contents can give very different values."], "caution": "Some of these results are doubtful; see the notes after them.", "substrate": {"formula": "BaAg5", "space_group": "P6/mmm", "lattice_lengths_A": [5.825, 5.825, 4.541], "face": "(0001)", "cells_in_the_ending": 1, "outer_planes_before_relaxing": "BaAg₂, Ag₃ at 2.3 Å", "bare_work_function_eV": 2.88}, "film": {"formula": "AuSn4", "space_group": "Ccce", "lattice_lengths_A": [6.533, 11.803, 6.516], "face": "(001)", "cells_in_the_ending": 1, "outer_planes_before_relaxing": "Sn₂, Au at 1.1 Å, Sn₂ at 2.2 Å", "bare_work_function_eV": 4.28}, "fit": "3 cells of AuSn₄(001) on 4 of BaAg₅(0001), with [3-10] along [11-20], in 117.5 Å² and 132 atoms; the film is strained by +3.0% and −1.3% in the plane and −0.7% along its normal", "values": {"work_of_separation_J_per_m2": 1.41, "shortest_distance_across_A": 2.72, "contact_potential_eV": 1.4}, "standard_errors": {"work_of_separation_J_per_m2": 0.01, "contact_potential_eV": 0.63}, "definitions": {"work_of_separation_J_per_m2": "The energy to part the interface into two relaxed slabs, with the film still strained.", "shortest_distance_across_A": "The shortest distance between an atom of the substrate and one of the film.", "contact_potential_eV": "The film's work function less the substrate's, on the bare faces that join.", "standard_errors": "Rough allowances for tied endings, a field in a slab or charge in r²SCAN's bands. They aren't statistical, and leave out the method's own error."}, "search": ["the learned potential PET-MAD, with D3's dispersion, relaxed 32 placings of 2 pairs of endings, and has a work of separation of 1.43 J/m² for this one", "BaAg₅ ends, before relaxing and in one cell of its face, in BaAg₂, Ag₃ at 2.3 Å", "AuSn₄ ends, before relaxing and in one cell of its face, in Sn₂, Au at 1.1 Å, Sn₂ at 2.2 Å"], "other_endings": ["in the same DFT with BaAg₅ ending in Ag₃, BaAg₂ at 2.3 Å, which ranks 0.03 J/m² behind: contact potential +0.13 eV and work of separation 1.39 J/m²", "another pair of endings ties with the first, in this ranking or in the potential's alone, so its values could have come first"], "bonding": "shortest distance across 2.72 Å (Sn–Ag, the film's atom first); contacts within 1.17 times their covalent radii and 0.7 Å of both atoms' shortest: Sn–Ag 9.4 per nm² at 2.72–2.98 Å, Au–Ag 3.4 per nm² at 2.80–3.27 Å, Au–Ba 1.7 per nm² at 3.29–3.58 Å, Sn–Ba 5.1 per nm² at 3.32–3.85 Å", "structure": {"cell_A": [[11.65, 0.0, 0.0], [-5.825, 10.089, 0.0], [0.0, 0.0, 38.4]], "symbols": "Ag Ag Ag Ba Ag Ag Ag Ag Ag Ba Ag Ag Ag Ag Ag Ba Ag Ag Ag Ag Ag Ba Ag Ag Ag Ag Ag Ba Ag Ag Ag Ag Ag Ba Ag Ag Ag Ag Ag Ba Ag Ag Ag Ag Ag Ba Ag Ag Ag Ag Ag Ba Ag Ag Ag Ag Ag Ba Ag Ag Ag Ag Ag Ba Ag Ag Ag Ag Ag Ba Ag Ag Sn Sn Au Sn Sn Sn Sn Au Sn Sn Sn Sn Au Sn Sn Sn Sn Au Sn Sn Sn Sn Au Sn Sn Sn Sn Au Sn Sn Sn Sn Au Sn Sn Sn Sn Au Sn Sn Sn Sn Au Sn Sn Sn Sn Au Sn Sn Sn Sn Au Sn Sn Sn Sn Au Sn Sn", "substrate_atoms": 72, "positions_from_the_learned_potential_A": [[10.19, 2.53, 6.7], [2.91, 0.0, 6.71], [1.45, 2.52, 6.7], [0.0, 0.0, 8.8], [0.0, 3.37, 8.95], [2.91, 1.69, 8.95], [-1.46, 2.52, 11.2], [2.91, 0.0, 11.2], [1.46, 2.52, 11.2], [0.02, 0.0, 13.4], [0.01, 3.38, 13.46], [2.94, 1.72, 13.48], [-1.46, 2.56, 15.71], [-2.93, 10.06, 15.68], [1.46, 2.53, 15.74], [5.68, 10.02, 17.73], [-0.07, 3.44, 17.99], [2.86, 1.55, 18.02], [7.28, 7.57, 6.7], [-0.0, 5.05, 6.71], [-1.46, 7.57, 6.7], [-2.91, 5.05, 8.8], [-2.91, 8.41, 8.95], [0.0, 6.73, 8.95], [-4.37, 7.57, 11.2], [-0.0, 5.04, 11.2], [-1.46, 7.57, 11.2], [8.73, 5.02, 13.53], [-2.9, 8.35, 13.48], [-0.05, 6.73, 13.47], [7.3, 7.52, 15.79], [-0.01, 5.06, 15.75], [-1.48, 7.52, 15.83], [-2.86, 5.14, 18.75], [-2.97, 8.48, 18.05], [0.03, 6.65, 18.09], [4.37, 2.53, 6.7], [8.73, 0.0, 6.71], [7.28, 2.52, 6.7], [5.83, 0.0, 8.8], [5.83, 3.37, 8.95], [8.74, 1.69, 8.95], [4.37, 2.52, 11.2], [8.74, 0.0, 11.2], [7.28, 2.52, 11.2], [-0.01, 10.09, 13.44], [5.8, 3.36, 13.49], [8.73, 1.67, 13.48], [4.36, 2.53, 15.81], [8.72, 0.01, 15.75], [7.31, 2.58, 15.78], [5.89, 0.05, 17.84], [5.86, 3.44, 18.09], [8.88, 1.85, 18.05], [1.45, 7.57, 6.7], [5.82, 5.05, 6.71], [4.36, 7.57, 6.7], [2.91, 5.05, 8.8], [2.92, 8.41, 8.95], [5.83, 6.73, 8.95], [1.46, 7.57, 11.2], [5.82, 5.04, 11.2], [4.37, 7.57, 11.2], [2.91, 5.07, 13.46], [2.92, 8.43, 13.47], [5.85, 6.72, 13.47], [1.42, 7.55, 15.7], [5.84, 5.04, 15.78], [4.37, 7.51, 15.72], [2.91, 4.95, 18.02], [2.91, 8.3, 17.94], [5.81, 6.7, 18.08], [2.46, 2.84, 31.69], [4.66, 0.54, 31.7], [3.55, 5.06, 30.51], [6.31, 4.92, 29.84], [6.61, 8.57, 29.84], [3.27, 3.12, 28.53], [3.82, 0.27, 28.54], [6.46, 6.74, 27.55], [5.27, 4.31, 26.5], [-4.0, 9.18, 26.51], [2.36, 2.63, 25.38], [4.74, 0.77, 25.38], [3.45, 5.08, 24.25], [6.14, 4.67, 23.4], [-4.97, 8.74, 23.26], [3.05, 3.71, 21.69], [3.8, 0.72, 22.37], [6.61, 7.69, 20.57], [5.53, 5.06, 20.5], [2.03, 0.07, 20.24], [-3.37, 6.21, 31.69], [-1.16, 3.9, 31.7], [-2.27, 8.42, 30.51], [0.49, 8.28, 29.84], [6.61, 1.84, 29.84], [-2.55, 6.48, 28.53], [-2.01, 3.63, 28.54], [6.46, 0.01, 27.55], [-0.56, 7.67, 26.5], [7.65, 2.45, 26.51], [8.18, 5.99, 25.38], [-1.09, 4.13, 25.38], [-2.29, 8.47, 24.34], [0.39, 8.14, 23.45], [6.73, 1.81, 23.4], [-2.86, 6.66, 22.22], [9.29, 3.63, 22.19], [0.55, 9.98, 21.35], [-1.26, 8.09, 20.27], [7.29, 2.29, 20.27], [2.46, 9.57, 31.69], [4.66, 7.26, 31.7], [9.38, 1.69, 30.51], [0.49, 1.55, 29.84], [0.79, 5.21, 29.84], [3.27, 9.85, 28.53], [3.82, 7.0, 28.54], [0.63, 3.38, 27.55], [11.09, 0.95, 26.5], [1.83, 5.81, 26.51], [2.36, 9.35, 25.38], [4.74, 7.5, 25.38], [9.4, 1.66, 24.31], [0.43, 1.55, 23.32], [0.77, 5.27, 23.21], [9.32, 0.15, 21.75], [4.05, 7.21, 22.21], [0.61, 4.92, 20.4], [-0.29, 2.23, 20.45], [1.78, 7.56, 20.31]], "relaxed_positions_A": [[10.19, 2.53, 6.7], [2.91, 0.0, 6.71], [1.45, 2.52, 6.7], [0.0, 0.0, 8.8], [0.0, 3.37, 8.95], [2.91, 1.69, 8.95], [-1.46, 2.52, 11.2], [2.91, 0.0, 11.2], [1.46, 2.52, 11.2], [0.03, 0.0, 13.41], [0.04, 3.37, 13.46], [2.92, 1.73, 13.49], [-1.44, 2.55, 15.7], [-2.94, 10.07, 15.67], [1.45, 2.53, 15.75], [5.64, 10.03, 17.77], [-0.07, 3.44, 18.01], [2.85, 1.56, 17.99], [7.28, 7.57, 6.7], [-0.0, 5.05, 6.71], [-1.46, 7.57, 6.7], [-2.91, 5.05, 8.8], [-2.91, 8.41, 8.95], [0.0, 6.73, 8.95], [-4.37, 7.57, 11.2], [0.0, 5.04, 11.2], [-1.46, 7.57, 11.2], [8.72, 5.01, 13.59], [-2.88, 8.34, 13.49], [-0.07, 6.73, 13.48], [7.29, 7.52, 15.78], [-0.0, 5.05, 15.76], [-1.48, 7.52, 15.84], [-2.83, 5.16, 18.79], [-3.01, 8.46, 18.04], [0.04, 6.63, 18.08], [4.37, 2.53, 6.7], [8.73, 0.0, 6.71], [7.28, 2.52, 6.7], [5.83, 0.0, 8.8], [5.83, 3.37, 8.95], [8.74, 1.69, 8.95], [4.37, 2.52, 11.2], [8.74, 0.0, 11.2], [7.28, 2.52, 11.2], [-0.01, 10.09, 13.42], [5.79, 3.37, 13.48], [8.74, 1.67, 13.47], [4.37, 2.54, 15.81], [8.71, 0.01, 15.73], [7.28, 2.56, 15.72], [5.87, 0.05, 17.79], [5.91, 3.43, 18.06], [8.81, 1.87, 17.96], [1.45, 7.57, 6.7], [5.82, 5.05, 6.71], [4.36, 7.57, 6.7], [2.91, 5.05, 8.8], [2.92, 8.41, 8.95], [5.83, 6.73, 8.95], [1.46, 7.57, 11.2], [5.82, 5.04, 11.2], [4.37, 7.57, 11.2], [2.9, 5.08, 13.46], [2.94, 8.42, 13.47], [5.84, 6.73, 13.47], [1.42, 7.54, 15.69], [5.85, 5.04, 15.78], [4.38, 7.51, 15.71], [2.95, 4.93, 18.04], [2.9, 8.3, 17.9], [5.84, 6.7, 18.07], [2.43, 2.82, 31.7], [4.63, 0.51, 31.7], [3.52, 5.03, 30.51], [6.28, 4.89, 29.84], [6.59, 8.55, 29.84], [3.25, 3.1, 28.54], [3.79, 0.25, 28.54], [6.43, 6.72, 27.55], [5.24, 4.28, 26.51], [-4.03, 9.15, 26.51], [2.33, 2.6, 25.38], [4.71, 0.75, 25.38], [3.41, 5.03, 24.28], [6.11, 4.68, 23.42], [-5.0, 8.71, 23.26], [3.09, 3.76, 21.71], [3.81, 0.69, 22.38], [6.7, 7.68, 20.55], [5.58, 5.09, 20.52], [2.03, 0.09, 20.24], [-3.39, 6.18, 31.7], [-1.19, 3.88, 31.7], [-2.3, 8.4, 30.51], [0.46, 8.26, 29.84], [6.59, 1.82, 29.84], [-2.58, 6.46, 28.54], [-2.04, 3.61, 28.54], [6.43, -0.01, 27.55], [-0.59, 7.65, 26.51], [7.62, 2.43, 26.51], [8.15, 5.96, 25.38], [-1.12, 4.11, 25.38], [-2.31, 8.44, 24.37], [0.36, 8.14, 23.43], [6.71, 1.8, 23.41], [-2.82, 6.66, 22.23], [9.23, 3.57, 22.21], [0.57, 9.98, 21.33], [-1.26, 8.15, 20.26], [7.32, 2.26, 20.25], [2.43, 9.55, 31.7], [4.63, 7.24, 31.7], [9.35, 1.67, 30.51], [0.46, 1.53, 29.84], [0.76, 5.18, 29.84], [3.25, 9.82, 28.54], [3.79, 6.97, 28.54], [0.61, 3.35, 27.55], [11.06, 0.92, 26.51], [1.8, 5.79, 26.51], [2.33, 9.33, 25.38], [4.71, 7.47, 25.38], [9.38, 1.63, 24.35], [0.41, 1.54, 23.35], [0.75, 5.24, 23.24], [9.35, 0.14, 21.8], [3.97, 7.2, 22.23], [0.65, 4.93, 20.4], [-0.28, 2.25, 20.51], [1.76, 7.59, 20.26]], "largest_force_eV_per_A": 0.026}, "notes_on_the_results": {"warnings": ["The interface has rearranged, moving an atom of Sn in AuSn₄ by 1.8 Å. The work includes that, and another search could end elsewhere."]}, "run_times": ["structure search with the learned potential PET-MAD and D3 (132 atoms): 169 s on 16 vCPUs (AMD EPYC).", "r²SCAN+rVV10 relaxation of a slab in our DFT code, 5 runs (60 to 132 atoms): 50 to 988 s each on 16 vCPUs (AMD EPYC, Intel Xeon).", "r²SCAN+rVV10 single point of a slab in our DFT code, 2 runs (132 atoms): 225 to 271 s each on 60 vCPUs (AMD EPYC).", "r²SCAN+rVV10 single point of a slab in our DFT code, 3 runs (60 to 72 atoms): 62 to 149 s each on 16 vCPUs (AMD EPYC, Intel Xeon)."]}